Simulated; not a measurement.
{"material": "amorphous In₆₃Sn₂₀Ga₁₇ oxide", "family": "amorphous oxide semiconductors", "design": {"base": "In", "second": "Sn", "second_percent": 20, "third": "Ga", "third_percent": 17, "fourth": null, "fourth_percent": 0}, "nominal_atomic_percent": {"Ga": 6.54, "In": 24.23, "O": 61.54, "Sn": 7.69}, "method": "One cell of this glass, which learned potentials quenched from the melt and DFT then relaxed. One cell's values scatter about the glass's. Springs kept the hot anions from pairing. So fast a quench leaves more disorder than a real glass has, and the composition may really crystallise or unmix. VASP then calculated the cells in r²SCAN+rVV10 at one k-point, without spin. A cell counts as relaxed if no force is over 0.15 eV/Å. A learned potential proposes how the ions follow a strain or a field, and directions in which it slides are pinned. That can leave one cell's modulus a fifth too high. The moduli are Voigt's averages, an upper bound. Neighbours are counted within 1.32 times the cation's usual distance to its three nearest anions, and their means are over the cations. The mean bond length averages each kind of bond's median. The formation energy is from the elements' crystals and molecules, whose runs had their own cutoff and k-meshes, with no correction. The electrons' responses are plain r²SCAN's. ε∞ is from our DFT code, by perturbation theory on a 3×3×3 mesh, with the cells as VASP had relaxed them. The ions' part of κ is VASP's, with Born charges from a finite field at one k-point. The spectrum is VASP's, of independent electrons on a 3×3×3 mesh, with the empty bands raised by HSE06's shift. Tauc's line is fitted where α is 30,000 to 200,000 per cm, and no gap is given where it ends well below the cells' lowest transitions. The index is at 633 nm, from our DFT code's ε∞, with that spectrum's dispersion.", "check_against_measurements": {"summary": "Against measurements on dense films and bulk glasses of oxides and oxynitrides, this method's mean error, and its root-mean-square error in a change, were: density 1% low and 5% (45 cases); Young's modulus 18% low and 21% (29 cases); index 1% high and 3% (34 cases); dielectric constant κ 3% low and 37% (76 cases); Tauc gap 13% low and 23% (31 cases, and 1 with no value). Over amorphous materials of all sorts, they were 1% high and 2% for 50 bond lengths, and 1% high and 13% for 53 coordination numbers. No formation energy or thermal conductivity was compared. Those cases had ε∞ from VASP's finite field at one k-point, so the index and κ with our DFT code's ε∞ haven't been compared with measurements.", "properties": {"density": {"bar": "met", "least_change_taken_as_resolved": "12%"}, "Young's modulus": {"bar": "missed, with an error in a change of 21% (23% among films), against a bar of 11% and 64% for predicting no change", "least_change_taken_as_resolved": "26%"}, "refractive index": {"bar": "missed, with an error in a change of 4.1% among films, against a bar of 3.5% and 19% for predicting no change", "least_change_taken_as_resolved": "7%"}, "dielectric constant κ": {"bar": "missed, with an error in a change of 37% (45% among films), against a bar of 15% and 90% for predicting no change", "least_change_taken_as_resolved": "57%"}, "mean bond length": {"bar": "missed, with an error in a change of 2.7% among films, against a bar of 2% and 22% for predicting no change", "least_change_taken_as_resolved": "4%"}, "mean coordination number": {"bar": "missed, with an error in a change of 13% (15% among films), against a bar of 10% and 69% for predicting no change", "least_change_taken_as_resolved": "17%"}}}, "atoms_in_the_cell": {"Ga": 7, "In": 25, "O": 64, "Sn": 8}, "density_g_per_cm3": 6.597, "youngs_modulus_gpa": 116.405, "mean_coordination": 5.525, "mean_bond_length_angstrom": 2.108, "formation_energy_ev_per_atom": -1.825, "static_dielectric_constant": 15.854, "refractive_index": 2.124, "bulk_modulus_gpa": 91.979, "shear_modulus_gpa": 45.15, "electronic_dielectric_constant": 4.283, "hse06_gap_between_levels_at_gamma_ev": 2.502, "failures": [], "structure_from_the_learned_potential": {"cubic_cell_side_angstrom": 11.071, "positions_angstrom": {"Ga": [[2.816, 8.345, 10.396], [0.65, 3.084, 0.166], [7.803, 7.776, 6.745], [2.393, 4.522, 5.183], [7.627, 7.184, 4.022], [0.047, 0.598, 1.673], [8.455, 4.962, 0.443]], "In": [[5.581, 9.794, 4.893], [8.562, 8.142, 10.098], [10.742, 7.237, 4.676], [4.864, 6.296, 5.156], [5.052, 2.148, 5.847], [8.127, 1.418, 0.096], [5.883, 0.981, 2.451], [2.881, 2.571, 2.458], [6.928, 3.867, 3.149], [5.153, 4.134, 0.372], [9.449, 1.865, 7.783], [2.525, 5.564, 10.773], [8.488, 1.338, 4.091], [2.975, 10.396, 1.7], [2.574, 7.281, 3.131], [1.486, 1.607, 6.929], [10.214, 10.241, 6.351], [3.732, 10.172, 7.83], [5.524, 7.054, 1.531], [10.787, 4.132, 3.099], [4.023, 4.496, 7.852], [0.558, 7.569, 8.112], [0.208, 10.495, 9.856], [3.892, 1.661, 10.077], [5.77, 9.942, 10.932]], "O": [[2.087, 9.177, 8.929], [6.801, 5.117, 1.309], [9.056, 0.858, 5.983], [4.49, 0.486, 0.807], [6.446, 2.17, 4.356], [3.938, 5.648, 1.278], [10.378, 8.737, 9.212], [10.916, 2.506, 1.736], [0.592, 6.789, 2.83], [3.855, 6.966, 9.752], [0.202, 2.947, 9.466], [10.919, 0.383, 8.044], [0.177, 8.418, 6.264], [1.839, 0.81, 2.866], [1.225, 10.616, 0.573], [7.641, 9.989, 9.781], [2.054, 9.285, 3.281], [4.245, 4.184, 5.447], [0.839, 0.126, 5.571], [5.107, 11.071, 9.265], [10.816, 3.085, 6.783], [1.628, 5.933, 8.829], [4.962, 6.196, 7.245], [7.122, 8.038, 2.44], [3.1, 1.512, 5.469], [2.149, 3.857, 6.998], [6.598, 5.628, 4.094], [9.429, 6.266, 10.604], [11.019, 5.188, 4.962], [10.045, 0.656, 0.015], [8.213, 3.653, 7.374], [10.348, 5.744, 7.554], [4.013, 8.878, 0.641], [7.736, 1.36, 8.824], [3.54, 3.925, 9.814], [4.39, 10.89, 3.5], [7.227, 10.619, 3.757], [3.575, 9.604, 5.837], [9.161, 8.377, 3.95], [2.742, 0.929, 8.441], [8.679, 6.512, 5.613], [9.49, 5.36, 1.99], [7.215, 10.776, 1.16], [2.647, 6.345, 5.038], [0.764, 4.899, 0.619], [1.513, 7.456, 0.302], [4.578, 7.537, 3.384], [8.979, 3.529, 4.303], [9.807, 0.018, 2.874], [5.341, 2.873, 7.772], [6.057, 5.072, 9.592], [4.9, 2.982, 2.235], [2.355, 2.385, 0.449], [8.297, 9.523, 6.993], [1.769, 3.82, 3.614], [7.726, 2.179, 2.094], [5.769, 0.16, 6.495], [5.941, 2.419, 10.538], [7.657, 7.076, 8.395], [5.521, 8.886, 8.049], [6.395, 7.799, 10.783], [6.476, 7.958, 5.401], [8.428, 3.468, 10.429], [9.6, 8.556, 0.985]], "Sn": [[9.388, 4.62, 6.051], [8.482, 9.586, 2.4], [6.928, 3.347, 8.946], [0.551, 4.393, 8.195], [2.508, 10.802, 4.573], [6.841, 10.598, 8.071], [10.758, 6.789, 1.016], [5.7, 7.038, 8.948]]}}, "structure_relaxed_by_dft": {"cubic_cell_side_angstrom": 11.031, "positions_angstrom": {"Ga": [[2.82, 8.308, 10.362], [0.571, 3.034, 0.154], [7.786, 7.741, 6.73], [2.364, 4.514, 5.151], [7.645, 7.15, 4.024], [0.079, 0.59, 1.685], [8.407, 4.959, 0.444]], "In": [[5.544, 9.734, 4.851], [8.541, 8.132, 10.066], [10.806, 7.234, 4.645], [4.839, 6.299, 5.131], [5.018, 2.143, 5.823], [8.123, 1.41, 0.103], [5.859, 0.982, 2.437], [2.848, 2.535, 2.427], [6.904, 3.862, 3.15], [5.112, 4.136, 0.387], [9.427, 1.872, 7.78], [2.489, 5.525, 10.757], [8.463, 1.348, 4.081], [2.967, 10.332, 1.691], [2.618, 7.192, 2.987], [1.468, 1.589, 6.88], [10.154, 10.2, 6.283], [3.724, 10.143, 7.79], [5.528, 7.05, 1.548], [10.746, 4.151, 3.087], [3.996, 4.494, 7.837], [0.56, 7.538, 8.093], [0.25, 10.474, 9.797], [3.874, 1.659, 10.03], [5.762, 9.913, 10.887]], "O": [[2.095, 9.139, 8.891], [6.743, 5.122, 1.308], [8.994, 0.871, 5.979], [4.464, 0.485, 0.799], [6.414, 2.161, 4.336], [3.86, 5.681, 1.358], [10.362, 8.708, 9.2], [10.843, 2.503, 1.765], [0.608, 6.696, 2.798], [3.86, 6.905, 9.754], [0.139, 2.92, 9.4], [10.883, 0.372, 7.984], [0.198, 8.396, 6.258], [1.802, 0.777, 2.842], [1.223, 10.511, 0.573], [7.632, 9.976, 9.743], [2.032, 9.188, 3.259], [4.229, 4.176, 5.423], [0.801, 0.127, 5.499], [5.088, 0.013, 9.227], [10.772, 3.078, 6.731], [1.652, 5.901, 8.789], [4.938, 6.188, 7.22], [7.163, 7.989, 2.429], [3.079, 1.473, 5.444], [2.14, 3.833, 6.976], [6.561, 5.617, 4.075], [9.393, 6.252, 10.559], [11.019, 5.176, 4.969], [10.066, 0.709, 11.023], [8.162, 3.653, 7.345], [10.297, 5.732, 7.554], [4.024, 8.826, 0.654], [7.702, 1.36, 8.793], [3.527, 3.908, 9.813], [4.352, 10.851, 3.473], [7.198, 10.579, 3.754], [3.552, 9.543, 5.813], [9.189, 8.384, 3.975], [2.696, 0.916, 8.421], [8.668, 6.489, 5.591], [9.413, 5.372, 2.007], [7.208, 10.737, 1.158], [2.637, 6.335, 4.953], [0.709, 4.864, 0.59], [1.514, 7.421, 0.317], [4.597, 7.594, 3.386], [8.942, 3.54, 4.29], [9.778, 0.034, 2.875], [5.294, 2.851, 7.766], [6.033, 5.055, 9.568], [4.859, 2.982, 2.222], [2.29, 2.336, 0.424], [8.272, 9.492, 6.976], [1.746, 3.767, 3.601], [7.701, 2.186, 2.085], [5.727, 0.151, 6.462], [5.917, 2.413, 10.518], [7.646, 7.035, 8.381], [5.507, 8.856, 8.031], [6.388, 7.78, 10.754], [6.466, 7.927, 5.388], [8.405, 3.458, 10.394], [9.59, 8.55, 0.989]], "Sn": [[9.361, 4.61, 6.031], [8.476, 9.557, 2.416], [6.897, 3.333, 8.919], [0.549, 4.376, 8.158], [2.477, 10.718, 4.545], [6.823, 10.576, 8.03], [10.703, 6.78, 1.013], [5.689, 7.013, 8.922]]}}, "run_times": ["r²SCAN response to a field in our DFT code, 4 runs (99 to 104 atoms): 28 to 37 s each on one H100."]}